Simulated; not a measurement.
{"formula": "K2Mg(CO3)2·4H2O", "space_group": "P2_1/c", "property": "Seebeck coefficient against doping and temperature", "of": {"carriers": "holes"}, "method": {"name": "Boltzmann equation at a constant relaxation time, on HSE06's bands with spin–orbit coupling, as our own script fitted them to its levels and r²SCAN's", "program": "The DFT code and BoltzTraP2 26.3.1", "known_error": "In our only tests with gaps over 1 eV in r²SCAN, on three oxides and TiCoSb, whose gaps reach 2.2 eV, it fell short of all 14 measured coefficients, typically by a third. Our checks add no k-points between the lines that a note describes, so a value can occasionally be off by several times what they show, above all where many bands cross near an edge, as in a supercell."}, "notes": ["Each mass is that of one parabolic band with as many holes and the same conductivity or Seebeck coefficient.", "The values without an axis are for grains of all orientations side by side. In so low a symmetry the axes are the conductivity's principal ones, which are found anew at each doping and temperature.", "While one sign of carrier conducts, the coefficient depends on how the relaxation time changes with energy, and not on its length. The second set of values has scattering in proportion to the density of states, which in doped crystals missed measurements by more, nearly always falling short, and sometimes had the wrong sign.", "Doping only moves the Fermi level in the static crystal's bands, which is crude at 10²¹ per cm³. Phonon drag and polarons are left out, and whether the crystal can be so doped or so heated isn't calculated.", "The remaining notes are on the crystal's structure and ground state.", "The gap in r²SCAN+rVV10 is typically 20 to 30% too narrow, by our tests."], "caution": "Some of these results are doubtful; see the notes after them.", "values": {"net_doping_per_cm3": [1e+18, 1e+19, 1e+20, 1e+21], "seebeck_coefficient_microvolt_per_K": {"300 K": [838, 640, 441, 243], "600 K": [856, 658, 459, 258], "900 K": [856, 658, 459, 256]}, "seebeck_coefficient_with_scattering_by_density_of_states_microvolt_per_K": {"300 K": [848, 650, 452, 260], "600 K": [881, 683, 484, 284], "900 K": [876, 678, 479, 277]}, "seebeck_coefficient_by_axis_microvolt_per_K": {"best conducting": {"300 K": [856, 658, 460, 261], "600 K": [865, 667, 468, 266], "900 K": [862, 663, 464, 262]}, "second": {"300 K": [822, 624, 426, 229], "600 K": [854, 656, 457, 257], "900 K": [857, 658, 459, 257]}, "third": {"300 K": [831, 633, 434, 234], "600 K": [841, 643, 444, 241], "900 K": [843, 644, 446, 243]}}, "conductivity_over_relaxation_time_1e18_per_ohm_m_s": {"300 K": [0.00072, 0.0072, 0.072, 0.68], "600 K": [0.00046, 0.0046, 0.046, 0.45], "900 K": [0.00035, 0.0035, 0.035, 0.33]}, "conductivity_over_relaxation_time_by_axis_1e18_per_ohm_m_s": {"best conducting": {"300 K": [0.00086, 0.0086, 0.085, 0.83], "600 K": [0.00061, 0.0061, 0.061, 0.6], "900 K": [0.00047, 0.0047, 0.047, 0.46]}, "second": {"300 K": [0.00078, 0.0078, 0.077, 0.72], "600 K": [0.00047, 0.0047, 0.047, 0.45], "900 K": [0.00035, 0.0035, 0.035, 0.34]}, "third": {"300 K": [0.00053, 0.0053, 0.052, 0.49], "600 K": [0.00031, 0.0031, 0.031, 0.29], "900 K": [0.00022, 0.0022, 0.021, 0.2]}}, "fermi_level_below_the_valence_band_top_eV": {"300 K": [-0.21, -0.15, -0.09, -0.03], "600 K": [-0.45, -0.34, -0.22, -0.09], "900 K": [-0.7, -0.53, -0.35, -0.16]}, "conductivity_mass_in_electron_masses": {"300 K": [39, 39, 39, 42], "600 K": [61, 61, 61, 63], "900 K": [81, 81, 82, 85]}, "seebeck_mass_in_electron_masses": {"300 K": [14, 14, 14, 14], "600 K": [8.3, 8.3, 8.3, 7.8], "900 K": [5.5, 5.5, 5.5, 5.1]}, "highest_power_factor_over_relaxation_time_1e10_W_per_m_K2_s": {"300 K": 4.0, "600 K": 3.0, "900 K": 2.2}, "doping_at_that_power_factor_per_cm3": {"300 K": 1e+21, "600 K": 1e+21, "900 K": 1e+21}, "seebeck_coefficient_at_that_power_factor_microvolt_per_K": {"300 K": 243, "600 K": 258, "900 K": 256}, "gap_of_these_bands_eV": 6.79}, "structure": {"cell": {"a": 6.707, "b": 6.178, "c": 12.005, "beta": 113.11}, "sites": [["K", "4e", 0.2284, 0.1359, 0.318], ["Mg", "2a", 0, 0, 0], ["H", "4e", 0.1958, 0.6528, 0.3601], ["H", "4e", 0.2112, 0.7015, 0.9757], ["H", "4e", 0.3125, 0.1836, 0.5772], ["H", "4e", 0.4313, 0.0942, 0.1126], ["C", "4e", 0.2581, 0.6416, 0.174], ["O", "4e", 0.109, 0.7168, 0.4032], ["O", "4e", 0.1227, 0.7005, 0.6472], ["O", "4e", 0.2975, 0.1605, 0.0545], ["O", "4e", 0.3137, 0.5456, 0.2768], ["O", "4e", 0.3384, 0.5772, 0.0977]], "relaxed_in": "r²SCAN+rVV10", "starting_structure": "a calculated one from the Materials Project"}, "ground_state": {"method": "r²SCAN+rVV10", "program": "dft", "energy_above_hull_meV_per_atom": 0, "magnetic_order": "none"}, "notes_on_the_results": {"notes": ["The holes are so heavy that they may hop rather than move in bands, which the calculation assumes.", "The bands are r²SCAN's, corrected by a fit to HSE06's own levels at 36 k-points. Near the edges the fit misses a point that is left out of it by about 1 meV, on average.", "The bands have a gap of 6.79 eV, against a gap of 5.55 eV in r²SCAN with spin–orbit coupling.", "Within 0.3 eV of their top, the valence bands have maxima at the zone-boundary point k = (0, 0.5, 0) (one valley, shared by 2 bands), at the zone-boundary point k = (0, 0.5, 0.5) (one valley, 0.04 eV lower) and at the zone-boundary point k = (0.5, 0.5, 0) (one valley, 0.04 eV lower). Here k is in the reciprocal axes of the conventional cell. Valleys with a barrier of under 15 meV between them count as one. Where two bands cross, the interpolation can make the crossing look like a valley.", "The sums count the calculated bands' states within 1.2 eV of the band edges, with BoltzTraP2's limit on the Fermi function's argument (fd._FD_XMAX) set to 60. For the second set, our script finds the mean squared velocity at each energy in bins of 0.005 meV, on up to eight randomly shifted k-meshes.", "BoltzTraP2 interpolated the bands from 310 k-points that symmetry leaves distinct, and misses further points near the edges by about 1 meV. The crystal's lattice planes lie up to 11.0 Å apart, so each k-point near a band edge was put on a line of 12 across the zone, at right angles to those planes. As a check, the sums were repeated with lines of half as many, and with a Fourier series that is smoother from one line to the next, each time with other random shifts. That changes the given tables of Seebeck coefficients and conductivities by 3% or less, with a coefficient's size taken as at least 86 μV/K and at most 500.", "The highest power factor is sought among the dopings of 10¹⁷ to 10²¹ per cm³ that give the coefficient the carriers' own sign, and leave the Fermi level within 0.5 eV of the gap. At 300, 600 and 900 K it is still rising at one of those limits."]}, "run_times": {"this_property": ["r²SCAN single point, 2 runs (46 atoms): 8 s (24 k-points) and 16 s (90 k-points) on 16 vCPUs (AMD EPYC).", "r²SCAN single point with band energies, 2 runs (46 atoms, 24 k-points): 8 s (bands at 19 k-points) and 21 s (bands at 75 k-points) on 16 vCPUs (AMD EPYC).", "r²SCAN+SOC single point with band energies, 5 runs (46 atoms, 24 k-points): from 20 s (bands at 6 k-points) to 60 s (bands at 37 k-points) on 16 vCPUs (Intel Xeon), summing to 3.8 min.", "Gaussian-process model of a hybrid's correction to the bands, 3 runs: 1 s each on 4 vCPUs (AMD EPYC), summing to 3 s.", "HSE06+SOC single point with band energies, 5 runs (46 atoms, 12 k-points, bands at 6 k-points, light settings): 83 s to 2.9 min each on 32 vCPUs, summing to 9.9 min.", "r²SCAN+SOC single point with band energies, 3 runs (46 atoms, 24 k-points, bands at 69 k-points): 80 s to 7.9 min each on 16 vCPUs (Intel Xeon), summing to 11 min.", "BoltzTraP2, band interpolation and Boltzmann transport, 3 runs (46 atoms, 17 bands): from 21 s (220 irreducible k-points) to 23 s (310 irreducible k-points) on 4 vCPUs (Intel Xeon), summing to 65 s.", "BoltzTraP2, band interpolation and search for valleys (46 atoms, 17 bands, 109 irreducible k-points): 3 s on 4 vCPUs (Intel Xeon).", "Together these used 9.5 vCPU-hours."]}}